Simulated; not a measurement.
{"formula": "Cs2Ti6O13", "space_group": "C2/m", "property": "refractive index and optical absorption", "method": {"name": "r²SCAN by independent particles, moved to HSE06's gap, without excitons, local fields, phonons or spin–orbit coupling", "program": "dft", "known_error": "In our tests on 54 crystals with direct gaps over 1.2 eV, it missed the refractive index measured below the gap by 3% on average, while Abbe numbers were about a quarter too high, and absorption near the edge was often only half the measured."}, "notes": ["The onsets share the error of HSE06's gap. In our tests on 35 oxides of early transition metals to which it gave over 4 eV, HSE06's gap was always wider than the measured one, mostly an edge of absorption, by 1.0 eV on average.", "Coordinates of k are in the reciprocal axes of the conventional cell.", "The remaining notes are on the crystal's structure and ground state.", "The gap in r²SCAN is typically 20 to 30% too narrow, by our tests."], "structure": {"cell": {"a": 16.5, "b": 3.837, "c": 9.125, "beta": 101.89}, "sites": [["Cs", "4i", 0.4577, 0, 0.266], ["Ti", "4i", 0.1142, 0, 0.092], ["Ti", "4i", 0.1786, 0, 0.4363], ["Ti", "4i", 0.2362, 0, 0.7851], ["O", "2a", 0, 0, 0], ["O", "4i", 0.0883, 0, 0.2854], ["O", "4i", 0.1455, 0, 0.6129], ["O", "4i", 0.1723, 0, 0.9168], ["O", "4i", 0.2373, 0, 0.2354], ["O", "4i", 0.2963, 0, 0.5722], ["O", "4i", 0.3589, 0, 0.8956]], "relaxed_in": "r²SCAN", "starting_structure": "a guess, made by putting other elements into another crystal's structure, and relaxing or resizing it with learned potentials"}, "values": {"refractive_index_at_long_wavelengths": 2.13, "electronic_permittivity": 4.56, "refractive_index_at_589_nm": 2.2, "refractive_index_at_589_nm_by_polarisation": {"along b": 2.17, "perpendicular to the bc plane": 2.17, "along c": 2.26}, "birefringence_at_long_wavelengths": 0.087, "birefringence_at_589_nm": 0.091, "abbe_number": 23, "onset_of_direct_absorption_at_1_per_μm_eV": 4.47, "onset_above_band_gap_eV": 0.31, "onset_of_direct_absorption_at_10_per_μm_eV": 4.59, "direct_absorption_at_589_nm_per_μm": 0, "efficiency_of_an_ideal_solar_cell_0.5_μm_thick_by_direct_absorption_percent": 0.0}, "ground_state": {"method": "r²SCAN", "program": "dft", "energy_above_hull_meV_per_atom": 3, "magnetic_order": "none"}, "notes_on_the_results": {"notes": ["Every transition is moved up by 1.18 eV, which makes the least direct gap 4.39 eV, as in HSE06. The band gap in HSE06 is 4.16 eV, and without phonons nothing is absorbed between the two.", "The transition across r²SCAN's least direct gap, at the zone-boundary point k = (0.5, 0.5, −0.5), is weak: its Kane energy 2|p|²/m is 0.04 eV, as a mean over polarisations. The first transition at that point whose mean Kane energy is 1 eV or more lies 1.38 eV higher.", "Some polarisation reaches 1 per μm at 4.42 eV, and at 4.56 eV all of them do, a spread of 0.14 eV. The first polarisation lies at 43° from a and the last perpendicular to the ab plane, 46° apart.", "Up to 11 eV, the mean ε₂, smoothed by 0.1 eV, has peaks of 6.8 at 5.8 eV and 5.4 at 9.2 eV."]}, "run_times": {"this_property": ["HSE06 single point with band energies (21 atoms, 36 k-points, bands at 4 k-points): 38 s on 16 vCPUs (Intel Xeon).", "r²SCAN single point with independent-particle optics (21 atoms, 60 k-points, 176 bands, k·p interpolation between the k-points): 5.0 min on 4 vCPUs (Intel Xeon).", "r²SCAN single point with independent-particle optics (21 atoms, 60 k-points, 1 k-point for the optics, 63 empty bands): 64 s on 4 vCPUs (Intel Xeon).", "Together these used 34 vCPU-minutes."]}}